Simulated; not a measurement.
{"formula": "Sc2FeNiC", "space_group": "P4/mmm", "property": "altermagnetism and spin splitting", "method": {"name": "r²SCAN", "program": "dft", "known_error": "Its classing of a given order agreed with a second analysis for all 137 antiferromagnets in our tests, so it is as sure as the calculated order and structure."}, "notes": ["In the calculated order, spins are opposed in all of the Fe–Fe pairs at 3.60 Å and in none at 4.51 Å. The real crystal's pattern can be another.", "The remaining notes are on the crystal's structure and ground state.", "r²SCAN puts the magnetic metals Cr, Fe and Co too low in energy beside many of their compounds, so one that has been made can seem unstable, most of all where that element is among its competing phases.", "r²SCAN can give a metal moments that are too large, or that the real one lacks, and can choose the wrong order."], "structure": {"cell": {"a": 4.511, "c": 3.604}, "sites": [["Sc", "2e", 0, 0.5, 0.5], ["Fe", "1a", 0, 0, 0], ["Ni", "1c", 0.5, 0.5, 0], ["C", "1b", 0, 0, 0.5]], "relaxed_in": "r²SCAN", "starting_structure": "a calculated one from the Alexandria database"}, "values": {"is_altermagnet": false, "largest_spin_moment_within_a_sphere_μB": 1.75}, "ground_state": {"method": "r²SCAN", "program": "dft", "energy_above_hull_meV_per_atom": 153, "magnetic_order": "antiferromagnetic"}, "notes_on_the_results": {"notes": ["It isn't an altermagnet, since a translation takes one spin's atoms to the other's, which makes the two spins' bands the same at every k-point. None of the orders that were searched is one."]}}